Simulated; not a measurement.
{"material": "amorphous B₃₈Y₃₄Si₂₈ oxynitride with 42% N", "family": "silicate glasses and oxynitrides", "design": {"base": "B", "second": "Si", "second_percent": 28, "third": "Y", "third_percent": 34, "fourth": null, "fourth_percent": 0, "nitrogen": 42}, "nominal_atomic_percent": {"B": 16.13, "N": 24.17, "O": 33.38, "Si": 11.89, "Y": 14.44}, "method": "One cell of this glass, which learned potentials quenched from the melt and DFT then relaxed. One cell's values scatter about the glass's. Springs kept the hot anions from pairing. So fast a quench leaves more disorder than a real glass has, and the composition may really crystallise or unmix. VASP then calculated the cells in r²SCAN+rVV10 at one k-point, without spin. A cell counts as relaxed if no force is over 0.15 eV/Å. A learned potential proposes how the ions follow a strain or a field, and directions in which it slides are pinned. That can leave one cell's modulus a fifth too high. The moduli are Voigt's averages, an upper bound. Neighbours are counted within 1.32 times the cation's usual distance to its three nearest anions, and their means are over the cations. The mean bond length averages each kind of bond's median. The formation energy is from the elements' crystals and molecules, whose runs had their own cutoff and k-meshes, with no correction. The electrons' responses are plain r²SCAN's. The spectrum is of independent electrons on a finer mesh, with the empty bands raised by HSE06's shift. Tauc's line is fitted where α is 30,000 to 200,000 per cm, and no gap is given where it ends well below the cells' lowest transitions. The index is at 633 nm, from ε∞ in a finite field, with that spectrum's dispersion.", "check_against_measurements": {"summary": "Against measurements on dense films and bulk glasses of oxides and oxynitrides, this method's mean error, and its root-mean-square error in a change, were: density 1% low and 5% (45 cases); Young's modulus 18% low and 21% (29 cases); index 1% high and 3% (34 cases); dielectric constant κ 3% low and 37% (76 cases); Tauc gap 13% low and 23% (31 cases, and 1 with no value). Over amorphous materials of all sorts, they were 1% high and 2% for 50 bond lengths, and 1% high and 13% for 53 coordination numbers. No formation energy or thermal conductivity was compared.", "properties": {"density": {"bar": "met", "least_change_taken_as_resolved": "12%"}, "Young's modulus": {"bar": "missed, with an error in a change of 21% (23% among films), against a bar of 11% and 64% for predicting no change", "least_change_taken_as_resolved": "26%"}, "refractive index": {"bar": "missed, with an error in a change of 4.1% among films, against a bar of 3.5% and 19% for predicting no change", "least_change_taken_as_resolved": "7%"}, "dielectric constant κ": {"bar": "missed, with an error in a change of 37% (45% among films), against a bar of 15% and 90% for predicting no change", "least_change_taken_as_resolved": "57%"}, "Tauc gap": {"bar": "missed, with an error in a change of 23%, against a bar of 9% and 39% for predicting no change", "least_change_taken_as_resolved": "26%"}, "mean bond length": {"bar": "missed, with an error in a change of 2.7% among films, against a bar of 2% and 22% for predicting no change", "least_change_taken_as_resolved": "4%"}, "mean coordination number": {"bar": "missed, with an error in a change of 13% (15% among films), against a bar of 10% and 69% for predicting no change", "least_change_taken_as_resolved": "17%"}}}, "caution": "Some of these results are doubtful; see the notes after them.", "atoms_in_the_cell": {"B": 16, "N": 24, "O": 33, "Si": 12, "Y": 14}, "density_g_per_cm3": 3.631, "youngs_modulus_gpa": 99.454, "mean_coordination": 4.548, "mean_bond_length_angstrom": 1.953, "formation_energy_ev_per_atom": -2.363, "bulk_modulus_gpa": 93.111, "shear_modulus_gpa": 37.615, "failures": [], "structure_from_the_learned_potential": {"cubic_cell_side_angstrom": 10.63, "positions_angstrom": {"B": [[9.276, 1.982, 8.775], [10.281, 5.235, 5.054], [0.617, 7.86, 7.795], [4.407, 1.12, 2.088], [0.041, 8.194, 9.965], [8.882, 8.774, 3.588], [7.77, 5.844, 4.312], [6.364, 2.11, 6.12], [5.399, 8.554, 6.795], [5.553, 0.304, 6.259], [10.179, 2.739, 4.921], [0.355, 10.107, 4.127], [9.463, 1.812, 2.666], [6.289, 6.947, 0.132], [7.376, 7.972, 5.505], [7.05, 0.978, 2.142]], "N": [[6.766, 3.421, 5.997], [5.355, 1.39, 5.308], [5.467, 1.941, 9.491], [6.731, 0.922, 6.976], [3.627, 2.122, 0.944], [0.247, 5.167, 0.409], [10.391, 2.456, 3.577], [3.485, 0.03, 9.637], [7.951, 2.432, 8.952], [4.398, 3.754, 4.559], [2.536, 4.345, 2.497], [8.06, 1.665, 2.884], [9.399, 7.925, 10.497], [10.076, 8.756, 7.665], [8.238, 8.825, 4.834], [0.633, 9.584, 9.936], [7.242, 5.493, 3.032], [3.0, 4.926, 0.117], [1.777, 7.69, 6.969], [5.402, 4.336, 1.467], [0.841, 7.248, 9.173], [4.789, 9.764, 6.436], [2.85, 2.679, 8.897], [8.9, 5.248, 4.89]], "O": [[6.89, 8.425, 6.779], [1.654, 6.881, 1.951], [2.849, 5.653, 5.261], [7.199, 10.507, 1.348], [7.321, 6.028, 0.021], [5.782, 1.588, 2.293], [7.021, 10.283, 9.257], [10.01, 9.616, 3.253], [6.969, 5.328, 7.993], [5.669, 7.153, 1.341], [3.591, 1.477, 3.28], [1.288, 0.322, 7.646], [0.194, 3.98, 5.543], [6.94, 6.687, 5.177], [8.545, 8.102, 2.473], [9.486, 0.574, 8.565], [0.124, 10.162, 5.43], [1.607, 10.426, 3.701], [2.497, 8.152, 4.535], [0.432, 6.362, 4.919], [4.167, 5.065, 8.411], [9.545, 5.561, 8.53], [9.556, 2.039, 5.922], [10.079, 1.307, 1.494], [4.757, 7.392, 7.09], [4.387, 10.341, 1.871], [1.53, 4.885, 8.456], [2.679, 1.703, 5.66], [10.274, 2.84, 8.521], [1.814, 10.326, 1.299], [5.931, 7.69, 9.692], [3.134, 8.408, 0.048], [4.469, 6.152, 3.33]], "Si": [[2.914, 4.289, 9.165], [3.946, 2.134, 4.737], [6.765, 1.166, 8.729], [2.291, 9.844, 10.457], [3.826, 1.664, 9.836], [3.44, 4.948, 3.875], [1.865, 6.972, 5.431], [5.722, 5.787, 2.307], [3.785, 3.827, 1.279], [0.124, 10.153, 8.427], [1.729, 5.433, 1.256], [0.297, 5.59, 9.38]], "Y": [[5.414, 9.755, 0.007], [1.371, 2.533, 7.253], [9.305, 9.907, 1.037], [9.097, 6.302, 1.425], [8.777, 10.437, 6.328], [3.289, 7.201, 8.781], [6.665, 3.248, 3.625], [6.413, 4.003, 9.749], [5.362, 5.229, 6.465], [8.068, 7.29, 8.657], [1.533, 1.693, 2.296], [2.413, 10.008, 5.915], [2.809, 8.715, 2.436], [8.664, 4.0, 7.083]]}}, "structure_relaxed_by_dft": {"cubic_cell_side_angstrom": 10.619, "positions_angstrom": {"B": [[9.278, 1.988, 8.789], [10.268, 5.245, 5.042], [0.624, 7.838, 7.796], [4.397, 1.132, 2.086], [0.037, 8.169, 9.951], [8.874, 8.763, 3.568], [7.761, 5.85, 4.305], [6.357, 2.119, 6.122], [5.391, 8.555, 6.789], [5.546, 0.309, 6.249], [10.173, 2.739, 4.913], [0.351, 10.097, 4.114], [9.455, 1.815, 2.653], [6.272, 6.942, 0.134], [7.372, 7.965, 5.497], [7.031, 0.983, 2.146]], "N": [[6.777, 3.428, 5.994], [5.356, 1.395, 5.296], [5.473, 1.92, 9.5], [6.719, 0.93, 6.983], [3.622, 2.115, 0.937], [0.245, 5.15, 0.403], [10.379, 2.457, 3.567], [3.479, 0.019, 9.617], [7.947, 2.428, 8.953], [4.383, 3.756, 4.569], [2.524, 4.342, 2.498], [8.051, 1.673, 2.875], [9.387, 7.902, 10.49], [10.065, 8.743, 7.677], [8.241, 8.807, 4.819], [0.64, 9.561, 9.926], [7.217, 5.502, 3.03], [2.986, 4.906, 0.108], [1.777, 7.686, 6.963], [5.381, 4.341, 1.479], [0.853, 7.225, 9.173], [4.778, 9.763, 6.432], [2.854, 2.66, 8.869], [8.895, 5.24, 4.854]], "O": [[6.886, 8.443, 6.763], [1.656, 6.88, 1.941], [2.826, 5.646, 5.265], [7.174, 10.502, 1.351], [7.3, 6.015, 0.029], [5.77, 1.602, 2.304], [7.044, 10.252, 9.26], [9.998, 9.616, 3.227], [6.973, 5.325, 7.984], [5.651, 7.165, 1.345], [3.576, 1.488, 3.274], [1.282, 0.325, 7.638], [0.186, 3.984, 5.539], [6.94, 6.673, 5.192], [8.533, 8.092, 2.451], [9.483, 0.577, 8.585], [0.113, 10.14, 5.42], [1.61, 10.418, 3.702], [2.497, 8.152, 4.53], [0.424, 6.379, 4.915], [4.187, 5.04, 8.403], [9.538, 5.563, 8.512], [9.567, 2.027, 5.92], [10.064, 1.306, 1.476], [4.756, 7.386, 7.079], [4.388, 10.333, 1.877], [1.534, 4.873, 8.433], [2.675, 1.696, 5.655], [10.275, 2.851, 8.525], [1.827, 10.311, 1.294], [5.921, 7.682, 9.676], [3.138, 8.384, 0.049], [4.446, 6.154, 3.341]], "Si": [[2.915, 4.273, 9.142], [3.943, 2.135, 4.732], [6.772, 1.151, 8.734], [2.29, 9.819, 10.441], [3.825, 1.65, 9.816], [3.419, 4.941, 3.88], [1.859, 6.976, 5.429], [5.696, 5.796, 2.314], [3.771, 3.821, 1.277], [0.123, 10.143, 8.431], [1.724, 5.423, 1.253], [0.302, 5.576, 9.367]], "Y": [[5.412, 9.737, 0.021], [1.36, 2.533, 7.233], [9.266, 9.901, 1.007], [9.086, 6.278, 1.426], [8.767, 10.411, 6.327], [3.296, 7.183, 8.772], [6.663, 3.258, 3.624], [6.413, 4.008, 9.729], [5.37, 5.232, 6.444], [8.06, 7.291, 8.651], [1.528, 1.674, 2.279], [2.408, 10.006, 5.914], [2.826, 8.711, 2.441], [8.671, 3.999, 7.078]]}}, "notes_on_the_results": {"known_limit": "Over the 6 cells of amorphous B₃₈Y₃₄Si₂₈ oxynitride with 42% N, 6 of the 96 B atoms have only two neighbours. The learned potential's fast quench often leaves such atoms, so boron's coordination here, and the properties that depend on it, needn't be a real glass's."}, "run_times": ["melt and quench on the learned potential PET-MAD-S 1.6 (with VASP's single points, to correct its pressure), 6 runs (99 to 101 atoms): 5,501 to 7,588 s each on 4 vCPUs (AMD EPYC).", "r²SCAN+rVV10 relaxation in VASP, 6 runs (99 to 101 atoms): 260 to 1,646 s each on 16 vCPUs (AMD EPYC, Intel Xeon).", "r²SCAN response to a field in VASP, 4 runs (99 to 101 atoms): 1,123 to 1,702 s each on 16 vCPUs (AMD EPYC, Intel Xeon).", "r²SCAN+rVV10 force constants in VASP, 4 runs (99 to 101 atoms): 489 to 1,833 s each on 16 vCPUs (AMD EPYC).", "r²SCAN+rVV10 elastic constants in VASP, 5 runs (99 to 101 atoms): 665 to 1,245 s each on 16 vCPUs (AMD EPYC, Intel Xeon).", "HSE06 levels in VASP, 4 runs (99 to 101 atoms): 185 to 298 s each on 16 vCPUs (AMD EPYC).", "r²SCAN optical spectrum in VASP, 4 runs (99 to 101 atoms): 473 to 630 s each on 16 vCPUs (AMD EPYC, Intel Xeon).", "r²SCAN+rVV10 elastic constants in VASP, with no result: 891 s on 16 vCPUs (AMD EPYC)."]}